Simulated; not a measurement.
{"formula": "Li3Sc2US6", "space_group": "C2/m", "property": "magnetic ground state among collinear orders", "method": {"name": "r²SCAN", "program": "dft", "known_error": "On compounds of Ce, Yb and the actinides in our tests, it told rightly whether a magnet has a net moment or is an antiferromagnet in 29 of 41, and gave moments to 30 of 43 that have no magnetic order. Its competing phases and elements may have used any of our builds. Put on one zero, their energies agreed within 0.13 meV per atom in nine of ten, but about one magnetic run in fifty ended in another state."}, "notes": ["The moments are spins alone, and a site's is that within a sphere whose radius is about 0.4 of its atom's shortest bond.", "The values with spin–orbit coupling rest on a further run, with no atom moved and the spins started along c. All the others leave it out. A small change in an actinide's spin doesn't show that the coupling matters little.", "The polarisation is averaged over about 0.1 eV.", "A partly filled 5f shell has several states in r²SCAN, and a calculation can end in one that is up to 0.1 eV per atom above the lowest, with another gap and another ranking of the magnetic orders.", "The moments on uranium are the spins alone, without the orbital moment, which opposes the spin and is usually as large or larger. The real moments on uranium, and their order, may be quite different, or they may vanish.", "r²SCAN can give a metal moments that are too large, or that the real one lacks, and can choose the wrong order."], "caution": "Some of these results are doubtful; see the notes after them.", "values": {"magnetic_order": "ferromagnetic", "kind_of_order_is_decided_in_this_method": false, "net_moment_μB_per_formula_unit": 3.0, "magnetisation_T": 0.15, "site_moments_μB": {"Sc": 0.09, "U": 2.39}, "spin_polarisation_at_fermi_level_percent": 99, "whole_band_gap_of_the_insulating_spin_eV": 2.4, "with_spin_orbit": {"sizes_of_spin_moments_μB": {"U": 2.23}, "net_spin_moment_μB_per_formula_unit": 2.88}, "without_it_on_the_same_k_points": {"sizes_of_spin_moments_μB": {"U": 2.4}, "net_spin_moment_μB_per_formula_unit": 3.0}, "list_of_orders": [{"order": "parallel spins", "energy_meV_per_magnetic_atom": 0}, {"order": "spins opposed in all of the U–U pairs at 6.52 Å and none at 6.58 Å", "energy_meV_per_magnetic_atom": 0.7}, {"order": "spins opposed in all of the U–U pairs at 6.52 Å and 2/3 at 6.58 Å", "energy_meV_per_magnetic_atom": 1.3}, {"order": "spins opposed in all of the U–U pairs at 6.52 Å and 1/3 at 6.58 Å", "energy_meV_per_magnetic_atom": 1.8}]}, "structure": {"cell": {"a": 6.575, "b": 11.399, "c": 6.519, "beta": 109.56}, "sites": [["Li", "2a", 0, 0, 0], ["Li", "4g", 0, 0.3287, 0], ["Sc", "4h", 0, 0.1665, 0.5], ["U", "2d", 0, 0.5, 0.5], ["S", "4i", 0.2307, 0, 0.7467], ["S", "8j", 0.2434, 0.1756, 0.2561]], "relaxed_in": "r²SCAN", "starting_structure": "a calculated one from the Alexandria database"}, "ground_state": {"method": "r²SCAN", "program": "dft", "energy_above_hull_meV_per_atom": 33}, "notes_on_the_results": {"notes": ["By their coarse meshes of k-points, the list's energies can be several meV off.", "The magnetic order is undecided, since the lowest states are too close to rank with confidence. One of them has opposed spins and no net moment, and the values are for another.", "This is the lowest state found from eight collinear starts. The list's distances and energies, per U, are from rougher runs with fewer k-points, on the structure relaxed from parallel spins. With the full k-points, and relaxed only where that promised a gain, the best other state lies within 0.1 meV per U of it. The list leaves out further states, from +3.4 up.", "It is a half-metal, with its gap in the minority spin. r²SCAN puts the filled 5f levels of uranium too high and the empty ones too low, which can close a gap, and then makes its magnetic order and spin polarisation unreliable.", "The ground state's bands, in r²SCAN, touch or overlap only slightly, and that functional can close a real gap."]}}